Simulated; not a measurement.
{"material": "amorphous Ge₄₀As₁₃S₃₁Te₁₆", "nominal_atomic_percent": {"As": 13.0, "Ge": 40.0, "S": 31.0, "Te": 16.0}, "how_its_cells_were_made": "A learned potential (a NEP) cooled 6 melts of about 100 atoms (starting temperature 1200 K) at 0.7 K/ps, under 0.3 GPa, and another, PET-MAD, annealed them. VASP, in r²SCAN+rVV10 without spin, then relaxed each glass's atoms and volume at 0 K. The melts were cooled under a load, which was chosen to bring six trial glasses near their measured densities. So fast a quench leaves more disorder than a real glass has, and the composition may really crystallise or unmix.", "cell": "Number 2 of 6. One cell's values scatter about the glass's.", "atoms_in_the_cell": {"As": 14, "Ge": 41, "S": 32, "Te": 16}, "structure": {"method": "A learned potential's quench, last relaxed in r²SCAN+rVV10 by our DFT code.", "cubic_cell_side_angstrom": 14.004, "positions_angstrom": {"As": [[9.72, 11.71, 3.09], [3.52, 8.87, 12.1], [9.04, 2.32, 8.5], [5.93, 4.09, 6.14], [13.31, 13.74, 5.0], [4.01, 5.11, 7.46], [4.67, 9.17, 3.6], [3.56, 12.98, 11.08], [8.5, 0.85, 5.41], [13.98, 12.97, 7.33], [9.44, 12.9, 6.54], [2.26, 13.42, 6.67], [1.8, 5.33, 3.48], [9.8, 4.2, 7.05]], "Ge": [[11.66, 9.28, 3.51], [6.0, 4.03, 3.65], [4.85, 10.97, 11.75], [12.23, 1.77, 13.46], [5.61, 1.84, 0.04], [2.58, 8.81, 9.83], [4.7, 5.06, 12.16], [13.03, 1.19, 8.01], [13.59, 6.67, 10.11], [7.53, 13.38, 10.07], [3.55, 7.37, 6.48], [5.93, 4.36, 0.21], [0.77, 2.84, 5.08], [0.18, 0.5, 12.61], [1.98, 3.12, 13.79], [7.3, 10.02, 3.42], [7.83, 5.64, 6.51], [10.36, 2.98, 10.47], [12.03, 5.18, 2.94], [7.33, 1.52, 1.81], [12.12, 10.02, 11.88], [0.17, 3.87, 10.88], [1.48, 9.92, 13.07], [10.76, 5.78, 8.69], [8.17, 13.67, 3.31], [8.92, 5.7, 1.58], [5.78, 5.94, 9.02], [6.0, 0.38, 5.89], [1.82, 9.65, 1.56], [3.86, 13.24, 8.63], [2.97, 10.73, 4.92], [10.92, 12.42, 1.12], [1.41, 11.72, 11.34], [0.1, 8.56, 3.04], [8.78, 10.26, 12.89], [11.23, 12.36, 4.96], [0.16, 13.02, 2.0], [10.55, 0.38, 8.15], [5.49, 3.08, 10.78], [8.73, 7.3, 4.87], [2.49, 1.96, 6.71]], "S": [[13.8, 8.51, 12.71], [10.98, 6.26, 1.15], [1.72, 6.92, 9.08], [1.53, 13.7, 0.16], [10.39, 5.16, 10.82], [0.82, 5.1, 5.5], [12.18, 10.41, 5.47], [5.49, 1.89, 3.21], [2.18, 11.5, 2.78], [0.06, 6.39, 2.25], [12.83, 11.33, 0.88], [9.55, 12.35, 13.35], [4.95, 7.28, 4.74], [10.19, 7.95, 8.68], [0.87, 2.57, 8.19], [6.82, 1.82, 12.05], [5.04, 5.3, 2.07], [1.4, 3.21, 2.89], [8.17, 9.35, 5.53], [12.88, 5.5, 8.2], [13.64, 13.05, 11.02], [7.02, 4.17, 9.53], [5.54, 6.84, 11.04], [7.22, 7.23, 7.96], [1.04, 10.45, 9.51], [7.92, 7.33, 2.77], [9.88, 13.24, 9.98], [10.27, 8.69, 12.61], [12.48, 2.17, 10.29], [3.72, 8.41, 1.68], [7.82, 5.54, 13.69], [1.6, 1.99, 11.64]], "Te": [[5.48, 11.74, 0.14], [6.25, 12.35, 7.72], [2.29, 5.61, 12.72], [9.76, 2.0, 12.8], [6.79, 9.33, 0.29], [12.33, 9.03, 9.16], [4.78, 1.74, 8.63], [4.38, 9.33, 8.02], [11.56, 0.89, 1.83], [7.31, 10.61, 10.64], [5.9, 12.43, 3.82], [8.66, 3.62, 3.21], [11.35, 6.97, 4.99], [12.15, 2.1, 5.47], [1.28, 8.6, 5.53], [13.36, 4.07, 13.64]]}}, "density": {"method": "The volume that VASP's r²SCAN+rVV10 gave after the learned potential's quench.", "known_error": "It was about 4% under the measured density in 32 chalcogenide glasses and films.", "g_per_cm3": 4.29}, "thermal_conductivity": {"method": "Calculated by the harmonic theory of Allen and Feldman, in r²SCAN+rVV10 without spin, by our plane-wave PAW DFT code. That relaxed the cell's atoms again at its volume, to 0.003 eV/Å, and found its force constants by perturbation theory, at 300 eV and Γ. They were interpolated to 4×4×4 wavevectors, with the long-ranged forces of the Born charges. A mode's diffusivity sums its couplings to the others by the heat flux, and we gave that sum's delta function a Gaussian's standard deviation of 0.46 meV, which is four spacings of the lower half of the modes. The modes have Bose–Einstein statistics, and the structure is frozen at every temperature. Anharmonicity, the long free paths of sound waves, any electrons' heat and a film's interfaces are left out.", "known_error": "It usually reads low, and it failed its check on changes. For about 35 chalcogenide glasses and films at room temperature, it gave a median of about 0.75 of the measured value, and 0.6 to 1.15 for eight in ten. Most bulk selenides read about 0.7, as did Ge₂Sb₂Te₅, the best-measured film, while one laboratory's films and two Te-rich glasses mostly read high. It followed the changes among bulk Ge–Ga–Se glasses, but among like tellurides it did worse than assuming none. Other temperatures are unchecked, and many such glasses soften or crystallise below 600 K.", "at_300_k_w_per_m_k": 0.191, "along_x_y_and_z_at_300_k_w_per_m_k": [0.2, 0.168, 0.205], "by_temperature_w_per_m_k": {"100 K": 0.169, "150 K": 0.181, "200 K": 0.187, "250 K": 0.19, "300 K": 0.191, "400 K": 0.193, "500 K": 0.194, "600 K": 0.194}}, "dielectric_response": {"method": "Perturbation theory in r²SCAN+rVV10 by our DFT code, on one shifted k-point, with the ions' part from the harmonic modes at Γ. One soft mode can dominate that part in a cell.", "known_error": "These weren't checked against measurements, and defect levels in a quenched cell's gap can inflate them. In 99 chalcogenide cells the electronic constant was a median 6% above that of a method in VASP, and the static one 9%. In this cell, the program warned that the k-points may be too few for this response.", "electronic_dielectric_constant": 11.2, "static_dielectric_constant": 17.1, "mean_born_charges_e": {"As": -0.23, "Ge": 2.09, "S": -2.0, "Te": -1.15}}, "run_times": ["r²SCAN+rVV10 relaxation, perturbation theory with a field and Allen–Feldman sums in our DFT code (103 atoms): 831 s on 16 vCPUs (AMD EPYC)."]}